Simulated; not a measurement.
{"film": "amorphous InGaZnO₄", "defect": "an oxygen vacancy", "method": "Plane-wave PAW DFT in VASP 6.6.1, with the potentials In_d, Ga_d_GW, Zn, O and H, at 450 eV, in a periodic amorphous cell of about 72 metal atoms, made self-consistent at the one k-point (¼, ¼, ¼). Each run begins with a rough one in PBEsol, which in a charged cell gives a BRMIX warning, as it starts from neutral atoms. Every run is a single point at a structure that r²SCAN relaxed in our DFT code, in a cell that a learned potential had quenched. A defect's structure is a minimum from a search about one site. It needn't be the lowest there, nor its charge the stable one. The cell has one defect for about 100 O, and a uniform background cancels any charge. Its O are matched to the perfect film's by the least movement, which also names any vacant site, and a distance from the defect is from the nearest of that site and its H. r²SCAN and LAK are meta-GGAs, and HSE06 is a screened hybrid. A shift is a core electron's binding energy, as XPS sees it, less its element's mean in the perfect cell. An initial-state shift has no hole, and is that of the depth of r²SCAN's 1s level, for the metals too. A shift with the hole comes from the cost in total energy of taking an electron from one atom's O 1s, In 3d, Ga 2p or Zn 2p shell and out of the cell, while the valence electrons relax, without spin, and the atoms and the other core electrons are held. That cost less the 1s level's depth is set against its mean over eight O, or two atoms of that metal, drawn at random from the perfect cell, and the difference is added to the initial-state shift. A defect's cell is aligned with the perfect one on the levels of the half of the atoms that lie furthest from the defect. The atoms described are any hydroxyl's O, the nearest metal to any H on metal and, where electrons are trapped, the nearby metal or pair of metals whose spheres gain most s electrons in r²SCAN. Beside an H, those must also match the metals that hold the electrons in our DFT code. If that leaves no O or no metal, the most changed one is added, which is that within 4 Å whose 1s level the defect moves most, up or down. In, Ga and Zn count as bonded to O within 2.65, 2.35 and 2.5 Å, and to H within 2.45, 2.2 and 2.25, and H to O within 1.3.", "film's_making": "The film is modelled by 8 cubic, periodic and stoichiometric cells of 168 atoms, with no surface and no hydrogen of their own. A learned potential cooled each from a melt, at 10 K/ps from 1,900 to 700 K, at no pressure. r²SCAN relaxed the cells to zero pressure, though a cube keeps a shear stress of about 1 GPa, and aged them: it put a vacancy (neutral, and +2) or a proton at each O, or a hydride beside each metal atom, relaxed, undid that and relaxed again, and kept any form that was over 0.04 eV lower with no O–O or metal–metal bond. A wider search can still find lower ones. A sputtered or ALD film isn't made so, and its structure may differ.", "known_errors": "An initial-state shift can have the wrong sign beside a defect: in our first 450 or so defects, r²SCAN's hole added 0.4 to 1.0 eV at a hydroxyl, and took 0.3 to 1.0 eV from a metal with trapped electrons, 0.2 ± 0.1 from a hydride's metal and 0.1 ± 0.2 from an O beside a vacancy. Beside a charged defect that was alone, with no free carriers, the shifts would be roughly 0.2 eV higher for each positive charge and lower for each negative one, which can be 100% of them, and that isn't added. The few drawn atoms leave the zero of the shifts with a hole unsure by about 0.04 eV, or 8% of a shift of 0.5 eV. In five defects' cells, a cutoff of 600 eV or four k-points moved r²SCAN's shifts by at most 0.01 eV, or 2% of their mean size. Between gases, such shifts were within about 5% of those of PySCF with all electrons, though each metal had only two or three gases. No larger cell was tried, and no second code has repeated a film.", "lab_check": "Against hydroxyls' measured O 1s shifts in eight crystalline hydroxides and oxyhydroxides, r²SCAN's were 14% (0.16 eV) off on average, mostly too small, which passes our bar of 25%. LAK's and HSE06's were 12% off. In amorphous InGaZnO₄, ZnGa₂O₄ and ZnAl₂O₄, seven separations of O 1s from a metal's line, less the same in that metal's own oxide, were 92% (0.23 eV) off in r²SCAN, which misses that bar, though the sources themselves scatter by 0.1 to 0.3 eV. The shifts of metal–metal bonds in GaSe and InSe had the right sign and were 33% too small, but are too few for a test. No shift at a vacancy or a hydride was checked.", "series": "XPS shifts: oxygen vacancies in amorphous InGaZnO₄", "cell": {"name": "cell 5, site 102", "atoms_with_no_defect": "In24 Ga24 Zn24 O96", "side_Å": 12.84, "film's_density_g/cm³": 5.84}, "charge": "0", "metals_about_the_vacant_site_in_the_perfect_film": "In2GaZn", "atoms_within_4_Å_of_the_defect_or_described_below,_by_their_numbers_in_this_cell,_xyz_in_Å": "the vacant site: 0.00 0.00 0.00; In 2: -0.25 1.79 0.00; Zn 52: 1.54 0.10 -1.03; Ga 44: -0.39 -0.67 2.11; O 100: -1.94 -1.30 1.18; O 93: -0.88 1.12 2.24; In 15: -2.69 -0.22 -0.44; O 98: 1.03 -1.23 -2.34; O 136: 1.50 -0.44 2.42; O 128: -2.32 1.75 -0.26; O 91: 3.06 -0.32 0.21; Zn 68: -0.70 -2.21 -2.14; O 95: 0.35 -2.63 1.71; O 119: -0.23 2.54 -2.05; Ga 29: 2.73 0.77 1.67; O 81: -2.19 -0.99 -2.41; In 10: 2.45 -2.17 1.34; O 161: 2.53 2.45 1.05; O 72: 2.67 1.66 -2.08; O 108: 0.13 3.79 0.63; O 101: -0.53 -3.71 -0.97; Ga 31: 1.15 2.13 -3.12; O 141: 2.73 -2.87 -0.54", "about_this_form": ["In r²SCAN this form's highest filled level lies 0.3 to 0.7 eV under the conduction edge. "], "atoms": [{"line": "O 1s of atom 100", "is": "the most changed O within 4 Å", "neighbours_(and_how_many_O_each_metal_has)": "Ga at 1.91 Å (5 O), Zn at 2.01 Å (5 O), In at 2.08 Å (4 O)", "from_the_defect_Å": 2.61, "in_the_perfect_film": "Ga at 1.93 Å (6 O), Zn at 1.94 Å (5 O), In at 2.07 Å (5 O)", "moved_from_there_Å": 0.13, "initial-state_shift_in_r²SCAN_eV": -0.1, "of_which_the_change_from_the_perfect_film_eV": 0.51, "shift_with_the_hole_eV": {"r²SCAN": -0.37, "LAK": -0.38, "HSE06": -0.38}}, {"line": "In 3d of atom 2", "is": "a metal with a share of the trapped electrons", "neighbours": "O at 2.09, 2.13, 2.18 and 2.42 Å; nearest metal Zn at 2.67 Å", "from_the_defect_Å": 1.81, "in_the_perfect_film": "O at 2.05, 2.06, 2.11, 2.16 and 2.25 Å; nearest metal Ga at 3.07 Å", "moved_from_there_Å": 0.39, "s_electrons_gained_in_r²SCAN": 0.14, "initial-state_shift_in_r²SCAN_eV": -0.34, "of_which_the_change_from_the_perfect_film_eV": 0.06, "shift_with_the_hole_eV": {"r²SCAN": -0.92, "LAK": -0.96, "HSE06": -1.02}}, {"line": "Zn 2p of atom 52", "is": "a metal with a share of the trapped electrons", "neighbours": "O at 1.94, 2.00 and 2.20 Å; nearest metal In at 2.67 Å", "from_the_defect_Å": 1.86, "in_the_perfect_film": "O at 1.92, 1.97, 1.98 and 2.12 Å; nearest metal Ga at 2.98 Å", "moved_from_there_Å": 0.23, "s_electrons_gained_in_r²SCAN": 0.07, "initial-state_shift_in_r²SCAN_eV": 0.76, "of_which_the_change_from_the_perfect_film_eV": 0.66, "shift_with_the_hole_eV": {"r²SCAN": -0.09, "LAK": -0.16, "HSE06": -0.13}}], "other_atoms_within_4_Å": {"columns": "the atom (and its neighbours), its distance from the defect in Å, its initial-state shift in r²SCAN, and the change in that from the perfect film, in eV", "rows": ["Ga 44 (5 O, was 6 O) 2.25 -0.07 0.39", "O 93 (InGa2) 2.65 -0.57 -0.01", "In 15 (4 O, was 5 O) 2.74 -0.08 0.33", "O 98 (GaZn2) 2.84 -0.16 0.13", "O 136 (InGa2Zn) 2.89 0.10 0.21", "O 128 (In2Zn) 2.91 -0.51 0.13", "O 91 (InGaZn2) 3.08 0.06 0.05", "Zn 68 (4 O) 3.15 0.06 0.14", "O 95 (InGa3) 3.16 0.40 0.06", "O 119 (InGaZn) 3.27 -0.51 -0.26", "Ga 29 (4 O) 3.29 -0.03 0.03", "O 81 (InZn3) 3.41 0.26 0.15", "In 10 (6 O) 3.54 0.04 0.06", "O 161 (Ga2Zn) 3.68 0.24 -0.35", "O 72 (GaZn3) 3.77 0.17 -0.01", "O 108 (In2Ga) 3.85 -0.07 -0.19", "O 101 (InGaZn) 3.87 -0.24 0.03", "Ga 31 (4 O) 3.95 -0.17 -0.08", "O 141 (InGaZn) 4.00 -0.64 -0.06"]}, "initial-state_shifts_in_r²SCAN_of_the_cell's_95_O": {"mean_change_from_the_perfect_film_of_the_14_within_4_Å_eV": 0.03, "greatest_eV": {"here": 0.6, "at_the_same_sites_in_the_perfect_film": 0.68}, "number_over_+0.8_eV": {"here": 0, "at_the_same_sites_in_the_perfect_film": 0}}, "mean_seconds_for_one_hole_on_16_vCPUs,_with_the_last_two_starting_from_r²SCAN's_orbitals": {"the start in PBEsol": 313, "r²SCAN": 514, "LAK": 594, "HSE06": 2996}, "run_times": ["r²SCAN ground state, with core levels and field gradients, in VASP, 2 runs (167 to 168 atoms): 502 to 753 s each on 16 vCPUs (AMD EPYC, Intel Xeon).", "single points with a core hole in r²SCAN, then LAK, then HSE06, in VASP, 3 runs (167 atoms): 3,440 to 5,327 s each on 16 vCPUs (AMD EPYC, Intel Xeon).", "LAK ground state, with core levels and field gradients, in VASP (167 atoms): 634 s on 16 vCPUs (Intel Xeon).", "HSE06 ground state, with core levels and field gradients, in VASP (167 atoms): 5,214 s on 16 vCPUs (Intel Xeon)."]}